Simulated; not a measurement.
{"formula": "Zr3TiC2Sb2", "space_group": "P3m1", "property": "optical response and colour of a metal", "method": {"name": "r²SCAN", "program": "dft", "known_error": "In our tests on 21 metals, its reflectance near 633 nm missed the measured one by 4 percentage points in the median, but by 19 to 28 in copper, TiN and AuAl₂, and in an earlier test by 38 in VN."}, "notes": ["The spectrum is that of independent particles, without local fields or spin–orbit coupling. The free electrons' damping isn't calculated, but taken as 0.1 eV. The transitions between bands are smeared by 0.1 eV, and their lifetimes, which would smooth peaks and dips, are left out.", "A reflectance is a flat surface's at normal incidence, and the colour is that of its mirror reflection in daylight. They and ε are means over polarisations. The film is free-standing and has that mean ε, and the sunlight is AM1.5G. The sphere is far smaller than the wavelength, and a value for a range is a mean over photon energy.", "The lowest plasmon is taken as the first energy at which ε₁ rises through zero with an ε₂ under 2, or under 5 if that zero is sharp. The strongest peak of energy loss can lie far higher. Over 8 eV ε₁ often grazes zero, so the plasmon can be many eV wide, and another zero could have counted. Its energy hasn't been tested against measurement."], "values": {"unscreened_plasma_energy_of_free_electrons_eV": 4.61, "least_unscreened_plasma_energy_over_polarisations_eV": 3.51, "polarisation_of_plasmon_and_onset": "across c", "lowest_plasmon_eV": 18.49, "interband_onset_eV": null, "reflectance_percent": {"450 nm": 43, "550 nm": 51, "633 nm": 53, "650 nm": 54}, "permittivity_at_633_nm": {"ε1": -2.5, "ε2": 17}, "interband_ε2": {"0.5 eV": 41, "0.75 eV": 35, "1 eV": 29, "1.25 eV": 26, "1.5 eV": 28, "2 eV": 17, "3 eV": 12, "5 eV": 11}, "plasmonic_quality_−ε1/ε2_at_633_nm": 0.15, "colour_CIELAB": {"L*": 77, "a*": 0, "b*": 9, "C*": 9}, "sunlight_absorbed_by_an_opaque_piece_percent": 43, "daylight_through_a_10_nm_film_percent": 30, "width_of_hyperbolic_range_eV": 0.0, "absorption_of_a_small_sphere_in_water_um2_per_um3": {"400 to 700 nm": 17, "700 to 1350 nm": 5.4}, "mean_interband_ε2_from_800_to_2500_nm": 31}, "structure": {"cell": {"a": 3.407, "c": 13.725}, "sites": [["Zr", "1a", 0, 0, 0], ["Zr", "1a", 0, 0, 0.3346], ["Zr", "1b", "1/3", "2/3", 0.5144], ["Ti", "1b", "1/3", "2/3", 0.8335], ["C", "1c", "2/3", "1/3", 0.4245], ["C", "1c", "2/3", "1/3", 0.9095], ["Sb", "1a", 0, 0, 0.6816], ["Sb", "1b", "1/3", "2/3", 0.1673]], "relaxed_in": "r²SCAN", "starting_structure": "a calculated one from the Open Quantum Materials Database"}, "ground_state": {"method": "r²SCAN", "program": "dft", "energy_above_hull_meV_per_atom": 55, "magnetic_order": "none"}, "notes_on_the_results": {"notes": ["The free electrons' plasma energy is 4.61 eV (5.1 across c and 3.5 along c). The plasmon is given for light polarised across c, where the crystal conducts best. That polarisation's ε₁ first rises through zero at 2.56 eV, but with an ε₂ of 11 that is too damped to count as a plasmon. The lowest zero that is sharp, or has little loss, is the plasmon at 18.49 eV.", "For light polarised across c, the ε₂ of the transitions between bands is already over 1 at 0.3 eV, the lowest energy that is looked at, so no onset is given. A clear window, in which it stays under 1 just above the plasmon, is looked for only where the plasmon lies under 5 eV.", "At 633 nm, by axis, ε is −5.5 + 19i across c and 3.7 + 13i along c. Depending on the polarisation, it reflects 59% across c and 42% along c, a contrast of 17 points.", "The absorption of a small sphere of it in water has no strong, clear peak between 0.5 and 5 eV, but rises to 48 μm² per μm³ by 5 eV. The sphere's plasmon needs ε₁ near −3.5 and a small ε₂.", "From 1.82 eV to 2.56 eV, ε₁ is negative for one polarisation and positive for another, and that is the widest of several such stretches. But to count as hyperbolic it has to be larger in size than ε₂ in both, and no such range is 0.05 eV wide. Within that stretch it comes nearest at 2.22 eV, where ε is −5.3 + 14i across c and 5.1 + 14i along c."]}, "run_times": {"this_property": ["r²SCAN single point with independent-particle optics (8 atoms, 676 k-points, 107 bands, k·p interpolation between the k-points): 48 s on 4 vCPUs (AMD EPYC)."]}}